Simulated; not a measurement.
{"formula": "Cr4GaC2P", "space_group": "P-6m2", "property": "magnetic ground state among collinear orders", "method": {"name": "r²SCAN", "program": "dft", "known_error": "On metals of V to Ni other than oxides and halides in our tests, it told rightly whether a magnet has a net moment or is an antiferromagnet in 82 of 96, made strong magnets' net moments 14% too large on average, and gave moments to 13 of 22 that have no magnetic order. Its competing phases and elements may have used any of our builds. Put on one zero, their energies agreed within 0.13 meV per atom in nine of ten, but about one magnetic run in fifty ended in another state."}, "notes": ["The moments are spins alone, and a site's is that within a sphere whose radius is about 0.4 of its atom's shortest bond.", "A label such as Cr1 counts that element's sites, in the structure's order.", "The polarisation is averaged over about 0.1 eV.", "Moments that are too large can reverse the polarisation's sign, as they do in iron.", "r²SCAN puts the magnetic metals Cr, Fe and Co too low in energy beside many of their compounds, so one that has been made can seem unstable, most of all where that element is among its competing phases.", "In our tests r²SCAN made most magnetic metals' net moments too large, a few by over half. A weak moment can be several times too large, and even a large one may not be real."], "caution": "Some of these results are doubtful; see the notes after them.", "values": {"magnetic_order": "ferrimagnetic", "kind_of_order_is_decided_in_this_method": true, "net_moment_μB_per_formula_unit": 0.17, "magnetisation_T": 0.022, "site_moments_μB": {"Cr1": 1.9, "Cr2": -1.78, "Ga": 0.09, "P": -0.12}, "spin_polarisation_at_fermi_level_percent": 76, "list_of_orders": [{"order": "the ground state's order (spins opposed in all of the Cr1–Cr2 pairs at 2.75 Å, none of the Cr1–Cr1 pairs at 3.35 Å and none of the Cr2–Cr2 pairs at 4.15 Å)", "energy_meV_per_magnetic_atom": -69}, {"order": "spins opposed in 1/3 of the Cr1–Cr2 pairs at 2.75 Å, none of the Cr1–Cr1 pairs at 3.35 Å and none of the Cr2–Cr2 pairs at 4.15 Å", "energy_meV_per_magnetic_atom": -54}, {"order": "spins opposed in all of the Cr1–Cr2 pairs at 2.75 Å, all of the Cr1–Cr1 pairs at 3.35 Å and none of the Cr2–Cr2 pairs at 4.15 Å", "energy_meV_per_magnetic_atom": -43}, {"order": "parallel spins", "energy_meV_per_magnetic_atom": 0}]}, "structure": {"cell": {"a": 3.03, "c": 11.572}, "sites": [["Cr", "2g", 0, 0, 0.3564], ["Cr", "2h", "1/3", "2/3", 0.1785], ["Ga", "1a", 0, 0, 0], ["C", "2i", "2/3", "1/3", 0.2621], ["P", "1d", "1/3", "2/3", 0.5]], "relaxed_in": "r²SCAN", "starting_structure": "a calculated one from the Open Quantum Materials Database"}, "ground_state": {"method": "r²SCAN", "program": "dft", "energy_above_hull_meV_per_atom": 43}, "notes_on_the_results": {"notes": ["By their coarse meshes of k-points, the list's energies can be several meV off.", "Spins are opposed in all of the Cr1–Cr2 pairs at 2.70 Å and in none of the Cr1–Cr1 pairs at 3.03 Å.", "This is the lowest state found from 24 collinear starts. The list's distances and energies, per Cr, are from rougher runs with fewer k-points, on the structure relaxed from parallel spins. With the two compared states relaxed and with the full k-points, this state lies 96 meV per Cr below parallel spins. The list leaves out further states, from −29 up."]}}